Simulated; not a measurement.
{"formula": "Ba5ZrN4F2", "space_group": "Amm2", "property": "Seebeck coefficient against doping and temperature", "of": {"carriers": "holes"}, "method": {"name": "Boltzmann equation at a constant relaxation time, on r²SCAN's bands with spin–orbit coupling", "program": "The DFT code and BoltzTraP2 26.3.1", "known_error": "In our only tests with gaps over 1 eV in r²SCAN, on three oxides and TiCoSb, whose gaps reach 2.2 eV, it fell short of all 14 measured coefficients, typically by a third."}, "notes": ["BoltzTraP2 interpolated the bands from 120 k-points that symmetry leaves distinct, and misses further points near the edges by about 1 meV.", "Each mass is that of one parabolic band with as many holes and the same conductivity or Seebeck coefficient.", "The values without an axis are for grains of all orientations side by side.", "While one sign of carrier conducts, the coefficient depends on how the relaxation time changes with energy, and not on its length. The second set of values has scattering in proportion to the density of states, which in doped crystals missed measurements by more, nearly always falling short, and sometimes had the wrong sign.", "Doping only moves the Fermi level in the static crystal's bands, which is crude at 10²¹ per cm³. Phonon drag and polarons are left out, and whether the crystal can be so doped or so heated isn't calculated.", "The remaining notes are on the crystal's structure and ground state.", "The gap in r²SCAN is typically 20 to 30% too narrow, by our tests."], "caution": "Some of these results are doubtful; see the notes after them.", "structure": {"cell": {"a": 7.802, "b": 10.595, "c": 6.431}, "sites": [["Ba", "2a", 0, 0, 0], ["Ba", "8f", 0.2785, 0.1802, 0.4903], ["Zr", "2b", 0.5, 0, 0.0132], ["N", "4c", 0.2805, 0, 0.2041], ["N", "4e", 0.5, 0.1608, 0.8215], ["F", "4d", 0, 0.2116, 0.7641]], "relaxed_in": "r²SCAN", "starting_structure": "a calculated one from the Alexandria database"}, "values": {"net_doping_per_cm3": [1e+18, 1e+19, 1e+20, 1e+21], "seebeck_coefficient_microvolt_per_K": {"300 K": [593, 395, 203, 76], "600 K": [690, 491, 297, 127], "900 K": [728, 545, 348, 163]}, "seebeck_coefficient_with_scattering_by_density_of_states_microvolt_per_K": {"300 K": [551, 354, 161, 27], "600 K": [627, 429, 233, 66], "900 K": [592, 480, 284, 102]}, "seebeck_coefficient_by_axis_microvolt_per_K": {"a": {"300 K": [786, 589, 393, 140], "600 K": [813, 614, 411, 182], "900 K": [780, 611, 410, 197]}, "b": {"300 K": [589, 391, 198, 65], "600 K": [678, 479, 284, 115], "900 K": [715, 533, 337, 153]}, "c": {"300 K": [585, 387, 192, 56], "600 K": [668, 470, 275, 107], "900 K": [717, 527, 331, 151]}}, "conductivity_over_relaxation_time_1e18_per_ohm_m_s": {"300 K": [0.02, 0.2, 1.9, 15], "600 K": [0.017, 0.17, 1.6, 14], "900 K": [0.014, 0.14, 1.3, 12]}, "conductivity_over_relaxation_time_by_axis_1e18_per_ohm_m_s": {"a": {"300 K": [0.0017, 0.018, 0.22, 8.8], "600 K": [0.0057, 0.058, 0.62, 9.2], "900 K": [0.0075, 0.073, 0.75, 8.4]}, "b": {"300 K": [0.03, 0.3, 2.9, 21], "600 K": [0.024, 0.24, 2.3, 18], "900 K": [0.019, 0.18, 1.8, 15]}, "c": {"300 K": [0.027, 0.27, 2.6, 17], "600 K": [0.02, 0.2, 1.9, 14], "900 K": [0.015, 0.15, 1.5, 12]}}, "undoped_seebeck_coefficient_microvolt_per_K": {"900 K": -326}, "undoped_seebeck_coefficient_with_scattering_by_density_of_states_microvolt_per_K": {"900 K": -675}, "undoped_seebeck_coefficient_by_axis_microvolt_per_K": {"a": {"900 K": -496}, "b": {"900 K": -357}, "c": {"900 K": -52}}, "undoped_conductivity_over_relaxation_time_1e18_per_ohm_m_s": {"900 K": 0.0028}, "undoped_conductivity_over_relaxation_time_by_axis_1e18_per_ohm_m_s": {"a": {"900 K": 0.0024}, "b": {"900 K": 0.004}, "c": {"900 K": 0.002}}, "undoped_carriers_of_each_sign_per_cm3": {"900 K": 5.8e+16}, "fermi_level_below_the_valence_band_top_eV": {"300 K": [-0.12, -0.06, 0.01, 0.14], "600 K": [-0.29, -0.17, -0.05, 0.11], "900 K": [-0.49, -0.32, -0.13, 0.08]}, "conductivity_mass_in_electron_masses": {"300 K": [1.4, 1.4, 1.5, 1.8], "600 K": [1.7, 1.7, 1.7, 2.0], "900 K": [2.1, 2.1, 2.1, 2.4]}, "seebeck_mass_in_electron_masses": {"300 K": [2.2, 2.2, 2.1, 2.6], "600 K": [2.3, 2.3, 2.3, 2.4], "900 K": [2.3, 2.3, 2.3, 2.3]}, "highest_power_factor_over_relaxation_time_1e10_W_per_m_K2_s": {"300 K": 8.9, "600 K": 23, "900 K": 31}, "doping_at_that_power_factor_per_cm3": {"300 K": 9e+20, "600 K": 7e+20, "900 K": 9e+20}, "seebeck_coefficient_at_that_power_factor_microvolt_per_K": {"300 K": 79, "600 K": 147, "900 K": 174}, "with_a_coefficient_of_at_least_100_microvolt_per_K": {"highest_power_factor_over_relaxation_time_1e10_W_per_m_K2_s": {"300 K": 8.5}, "doping_at_that_power_factor_per_cm3": {"300 K": 5e+20}, "seebeck_coefficient_at_that_power_factor_microvolt_per_K": {"300 K": 101}}, "gap_of_these_bands_eV": 1.28}, "ground_state": {"method": "r²SCAN", "program": "dft", "energy_above_hull_meV_per_atom": 35, "magnetic_order": "none"}, "notes_on_the_results": {"notes": ["The undoped crystal's own electrons and holes change the coefficient by 10 μV/K or more up to 10¹⁸ per cm³ at 900 K, and the second set's often at heavier doping and lower temperature too. Those values hang on the gap, and on giving electrons and holes the same relaxation time. r²SCAN usually makes a gap too narrow. HSE06 gives these bands a gap of 1.81 eV.", "The bands have a gap of 1.28 eV, against a gap of 1.29 eV without spin–orbit coupling.", "Within 0.3 eV of their top, the valence bands have maxima at the zone-boundary point k = (0.5, 0, 0) (one valley), at Γ (one valley, 0.09 eV lower) and at Γ (one valley, 0.29 eV lower). Here k is in the reciprocal axes of the conventional cell. Valleys with a barrier of under 15 meV between them count as one.", "The undoped values hang on the gap, and the coefficient above all on the assumption that electrons and holes have the same relaxation time. At 900 K they hold only for a perfect crystal, since a real one's defects can outnumber so few carriers. At 300 and 600 K the gap is too wide for the sums to give them.", "The highest power factor is sought among the dopings of 10¹⁷ to 10²¹ per cm³ that give the coefficient the carriers' own sign, and leave the Fermi level within 0.5 eV of the gap. At 300 K its coefficient is under 100 μV/K in size, so the carriers' own conduction of heat would leave a poor thermoelectric."]}, "run_times": {"this_property": ["r²SCAN+SOC single point with band energies, 3 runs (12 atoms, 45 k-points): from 23 s (bands at 34 k-points) to 53 s (bands at 79 k-points) on 16 vCPUs (Intel Xeon), summing to 1.7 min.", "BoltzTraP2, band interpolation and Boltzmann transport (12 atoms, 16 bands, 120 irreducible k-points): 4 s on 4 vCPUs (AMD EPYC).", "BoltzTraP2, band interpolation and search for valleys (12 atoms, 16 bands, 120 irreducible k-points): 2 s on 4 vCPUs (AMD EPYC).", "Together these used 28 vCPU-minutes."]}}